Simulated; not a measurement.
{"formula": "YGaO3", "space_group": "Pnma", "property": "point defect", "of": {"defect": "interstitial Ga"}, "method": {"name": "DD-RSH-CAM supercell at one k-point, with the atoms held where r²SCAN left them after a search in PBEsol, and corrected for its size", "program": "VASP 6.6.1, with our DFT code for the band gap and the permittivities, and pydefect 0.10.1 for the correction", "known_error": "This sort of defect wasn't checked systematically, but donors' levels deeper than 0.1 eV were 0.4 eV from measured ones on average, and anion vacancies' 0.2 eV."}, "notes": ["Charges from +3 to +1 were calculated, in a supercell of 80 atoms whose images lie 10.5 Å apart. There, at one mean-value k-point, away from Γ, VASP relaxed eight defect structures with PBEsol, and then, with r²SCAN, the best at each charge that the defect held. A relaxation stops, often at its first step in the second functional, once it is predicted to gain under 4 meV more in the first or 8 meV in the second, and that gain is counted. One that runs out of steps may have up to 50 meV left. The size correction (after Kumagai and Oba) uses a static permittivity of 17.5 to 19.9 by axis.", "Each charge's spin was chosen in PBEsol, at a k-point that splits degenerate levels, so a higher one may be the true one. Only its likeliest places were calculated, so a lower one may have been missed. Only the nearest neighbours are listed, so longer bonds may be left out.", "In our tests on nine oxides of Zn, Cd or main-group metals, DD-RSH-CAM's gap was always wider than the measured one, by 0.7 eV on average. So this gap may be too wide, and levels may lie nearer one edge or both than is given.", "The remaining notes are on the crystal's structure and ground state.", "The gap in r²SCAN is typically 20 to 30% too narrow, by our tests."], "caution": "Some of these results are doubtful; see the notes after them.", "values": {"host_band_gap_eV": 7.0, "stable_charges": [3, 2, 1, 0], "further_charges_may_be_stable": true, "transition_levels": [{"charges": "+3/+2", "above_valence_band_eV": 4.71, "below_conduction_band_eV": 2.29}, {"charges": "+2/+1", "above_valence_band_eV": 5.96, "below_conduction_band_eV": 1.04}, {"charges": "+1/0", "above_valence_band_eV": null, "below_conduction_band_eV": null}]}, "structure": {"cell": {"a": 5.536, "b": 7.545, "c": 5.256}, "sites": [["Y", "4c", 0.0671, 0.25, 0.4821], ["Ga", "4a", 0, 0, 0], ["O", "4c", 0.4651, 0.25, 0.6057], ["O", "8d", 0.197, 0.5543, 0.6952]], "relaxed_in": "r²SCAN", "starting_structure": "a calculated one from the Materials Cloud three-dimensional crystals database, as copied in the data set Massive Atomic Diversity"}, "ground_state": {"method": "r²SCAN", "program": "our DFT code", "energy_above_hull_meV_per_atom": 31, "magnetic_order": "none"}, "notes_on_the_results": {"notes": ["VASP then ran DD-RSH-CAM on three of the defect's structures and on the perfect cell, with the atoms held. Those are the states that were stable in r²SCAN or might become so, and the hybrid hasn't tested any other charge. The valence-band top is the perfect cell's highest level, moved by r²SCAN's step from its k-point to the true top, and the gap of 7.0 eV is DD-RSH-CAM's by our DFT code. DD-RSH-CAM's share of exact exchange falls from 100% at short range to 24% at long range, which is the inverse of the crystal's electronic permittivity, and is half way between at 0.3 Å.", "As the Fermi level rises through the gap, the defect's charge goes from +3 to +2, then +1, then 0. (+3/+2) lies 4.71 eV above the valence-band top and 2.29 eV below the conduction-band bottom. (+2/+1) lies 5.96 eV above the valence-band top and 1.04 eV below the conduction-band bottom. (+1/0) isn't settled: at a charge of 0, its electron might trap itself in so polar a crystal, and no distortion that would trap it was calculated. It isn't known whether the defect can turn negative.", "Counting from the valence-band top, the study from r²SCAN's energies, in HSE06's gap of 5.8 eV, has (+3/+2) at 3.89 eV; (+2/+1) at 4.87 eV; (+1/0) not settled. That puts (+3/+2) 1.93 eV and (+2/+1) 0.95 eV below HSE06's conduction-band bottom.", "At a charge of +3, it has 5 O at 1.78 to 2.08 Å. At a charge of +2, with one unpaired electron and 47% of the atoms' spin on two Ga, it has 4 O at 1.83 to 1.98 Å, and one Ga atom has moved 0.8 Å away from it. At a charge of +1, it has 4 O at 1.95 to 2.32 Å, and one Y atom has moved 0.8 Å away from it."]}, "run_times": {"this_property": ["Our DFT code, r²SCAN DFPT permittivity and Born charges with their ground state (20 atoms, 54 k-points, further k-points of its own for the field's response): 86 s on 4 vCPUs (Intel Xeon Platinum 8259CL).", "Our DFT code, RPA@r²SCAN dielectric matrix at one q-point with its ground state (20 atoms, 2 k-points, 916 empty bands, 150 eV screening cutoff): 16 s on 16 vCPUs (AMD EPYC).", "Our DFT code, DD-RSH-CAM single point (20 atoms, 24 k-points): 34 s on 16 vCPUs (AMD EPYC).", "Our DFT code, DD-RSH-CAM's screened stand-in single point with band energies (20 atoms, 24 k-points, bands at 2 k-points): 46 s on 16 vCPUs (AMD EPYC).", "Our DFT code, r²SCAN single point (20 atoms, 54 k-points): 10 s on 4 vCPUs (AMD EPYC).", "Our DFT code, HSE06 single point with band energies (20 atoms, 24 k-points, bands at 2 k-points): 43 s on 16 vCPUs (AMD EPYC).", "Our DFT code, r²SCAN single point with band energies (20 atoms, 96 k-points, bands at 4 k-points): 16 s on 4 vCPUs (AMD EPYC).", "Our DFT code, r²SCAN DFPT Γ-point phonons, permittivity and Born charges with their ground state (20 atoms, 54 k-points, further k-points of its own for the field's response): 30 s on 16 vCPUs (AMD EPYC).", "pydefect, finite-size charge corrections, 14 runs: 2 to 3 s each on 4 vCPUs, summing to 37 s.", "Its runs, timed or not, include those on the perfect crystal, and the semilocal search for the defect's structures."]}}